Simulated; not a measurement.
{"subject": "Segregation of Mg in place of Si to the (131) twin boundary of TiSi2 (C54)", "series": ["Guests in place of Si at the (131) twin boundary of TiSi2 (C54), in which the guest changes", "Mg in place of Si at the grain boundaries of TiSi2 (C54), in which the boundary changes"], "method": "Plane-wave PAW r²SCAN, at a cutoff of 360 eV, with no spin–orbit coupling, zero-point energy or entropy. The periodic cell has 144 sites and one guest for every 0.73 nm² of the boundary, 8.3 Å from its images. Its size is fixed, and its second boundary, whose atoms are held, is 13.7 Å away. The learned potential PET-MAD proposed forms at the boundary from 75 starts. r²SCAN relaxed 7 of those forms, mostly the likeliest to be lowest. The perfect crystal, in a cell of 96 sites, was searched likewise. Throughout, the perfect crystal included, the guest replaces one Si atom. It may prefer another sort of site, which isn't compared here. A guest beside a vacancy wasn't tried, and a large one may lie lower there. Relaxations ran to 0.015 eV/Å, looser than the program's default, on 5 k-points with a Gaussian smearing of 0.25 eV. Each energy is a single point on 27 k-points, at a smearing of 0.15 eV, with a search for lower electronic states, extrapolated to no smearing. In those the program solves a few k-points and interpolates to the rest, which isn't its default, and the search's trials take a coarser mesh. The other cells' meshes are about as dense. The other methods are such single points on r²SCAN's lowest structures, scaled to their own volume of TiSi2: PBEsol (330 eV, lengths × 0.996) and RPBE (330 eV, lengths × 1.0114). Neighbours are an element's atoms up to 1.25 times as far as its nearest. A segregation energy is a form's energy less that of the guest's lowest form in the perfect crystal, so a negative one means that the boundary binds it. Whether the guest would dissolve or precipitate isn't tested.", "known_errors": "In our tests on 6 cases in conducting compounds, twice the area moved the lowest segregation energy by 0.03 eV on average (3% of the mean size, and at most 0.05 eV), and the change in the work of separation by 0.02 eV on average (2% of the mean size, and at most 0.03 eV). Harder searches on other potentials found a form over 0.05 eV lower, in the bulk or at the boundary, in 1 of 20 random cases, and on the faces in 1 of 20. The wider cells were of NiAl, RuAl and TiN, the searches were in those, ZrN and TaN, and neither had a silicide or an antisite.", "lab_check": "Too few measurements could be compared to pass or fail our segregation energies in conducting compounds. Against the only one, a loosely measured free energy in NiAl, r²SCAN bound the guest too strongly, by 438% of the measured size.", "clean_boundary": {"method": "r²SCAN", "crystal": "C54", "disorientation_deg": 66.71, "energy_J_m2": 0.543, "excess_volume_A": -0.03, "work_of_separation_J_m2": 3.09, "roomiest_hole_radius_A": 1.89, "roomiest_hole_radius_in_the_bulk_A": 1.74, "repeat_in_coincidence_cells": 1, "found_by": "A search of 1,175 trials on interatomic potentials, ranked by the learned PET-MAD, varied the grains' slide, the boundary's number of atoms and its repeat, at the crystal's composition. r²SCAN relaxed the lowest candidates, and this is the lowest of those that ended soundly, or the simplest that ties with it."}, "in_the_perfect_crystal": [{"form": "in place of Si", "r²SCAN": {"site_without_the_guest": {"neighbours": "5 Si at a mean 2.66 Å and 5 Ti at a mean 2.67 Å", "Voronoi_volume_A3": 13.9}, "guest_to_neighbours_A": {"Si": [2.61, 2.61, 2.74, 2.74, 2.75, 3.11, 3.11, 3.13, 3.13], "Ti": [2.65, 2.65, 2.82, 2.82, 2.85]}, "guest_Voronoi_volume_A3": 14.7, "largest_move_of_the_host_A": 0.12, "guest_Bader_charge_e": 1.53}}], "at_the_boundary": [{"form": "in place of Si, 0.5 Å from the plane", "such_places_per_nm2": 2.74, "r²SCAN": {"site_without_the_guest": {"neighbours": "6 Si at a mean 2.68 Å and 4 Ti at a mean 2.67 Å", "Voronoi_volume_A3": 14.1}, "guest_to_neighbours_A": {"Si": [2.61, 2.62, 2.64, 2.71, 2.84, 2.87, 2.99, 3.02], "Ti": [2.78, 2.79, 2.82, 2.85]}, "guest_Voronoi_volume_A3": 15.2, "largest_move_of_the_host_A": 0.26, "guest_Bader_charge_e": 1.55, "segregation_energy_eV": -0.7}}, {"form": "in place of Si, 0.9 Å from the plane (the roomiest site)", "such_places_per_nm2": 2.74, "r²SCAN": {"site_without_the_guest": {"neighbours": "5 Si at a mean 2.64 Å and 4 Ti at a mean 2.63 Å", "Voronoi_volume_A3": 14.2}, "guest_to_neighbours_A": {"Si": [2.57, 2.58, 2.59, 2.78, 2.84, 3.08, 3.11, 3.18], "Ti": [2.65, 2.72, 2.79, 2.94, 3.22]}, "guest_Voronoi_volume_A3": 15.1, "largest_move_of_the_host_A": 0.15, "guest_Bader_charge_e": 1.54, "segregation_energy_eV": -0.5}}, {"form": "in place of Si, 1.5 Å from the plane", "such_places_per_nm2": 2.74, "r²SCAN": {"site_without_the_guest": {"neighbours": "5 Si at a mean 2.77 Å and 5 Ti at a mean 2.58 Å", "Voronoi_volume_A3": 14.0}, "guest_to_neighbours_A": {"Ti": [2.59, 2.59, 2.65, 2.7, 2.92], "Si": [2.6, 2.7, 2.74, 2.75, 2.93, 2.96, 2.98, 3.14]}, "guest_Voronoi_volume_A3": 14.5, "largest_move_of_the_host_A": 0.14, "guest_Bader_charge_e": 1.51, "segregation_energy_eV": -0.47}}, {"form": "in place of Si, 1.4 Å from the plane", "such_places_per_nm2": 2.74, "r²SCAN": {"site_without_the_guest": {"neighbours": "6 Si at a mean 2.67 Å and 4 Ti at a mean 2.64 Å", "Voronoi_volume_A3": 13.8}, "guest_to_neighbours_A": {"Si": [2.54, 2.59, 2.61, 2.77, 2.83, 2.86, 3.01, 3.12], "Ti": [2.76, 2.76, 2.82, 2.85]}, "guest_Voronoi_volume_A3": 15.0, "largest_move_of_the_host_A": 0.29, "guest_Bader_charge_e": 1.55, "segregation_energy_eV": -0.47}}, {"form": "in place of Si, 0.4 Å from the plane", "such_places_per_nm2": 2.74, "r²SCAN": {"site_without_the_guest": {"neighbours": "5 Si at a mean 2.80 Å and 6 Ti at a mean 2.63 Å", "Voronoi_volume_A3": 14.1}, "guest_to_neighbours_A": {"Ti": [2.62, 2.7, 2.77, 2.78, 2.79, 2.83], "Si": [2.67, 2.71, 2.75, 2.78, 2.95, 2.96, 3.21]}, "guest_Voronoi_volume_A3": 15.0, "largest_move_of_the_host_A": 0.19, "guest_Bader_charge_e": 1.52, "segregation_energy_eV": -0.42}}, {"form": "in place of Si, 2.7 Å from the plane", "such_places_per_nm2": 2.74, "r²SCAN": {"site_without_the_guest": {"neighbours": "6 Si at a mean 2.72 Å and 5 Ti at a mean 2.68 Å", "Voronoi_volume_A3": 13.8}, "guest_to_neighbours_A": {"Si": [2.58, 2.61, 2.69, 2.73, 2.74, 3.01, 3.06, 3.12, 3.12], "Ti": [2.67, 2.7, 2.81, 2.84, 2.84]}, "guest_Voronoi_volume_A3": 14.5, "largest_move_of_the_host_A": 0.14, "guest_Bader_charge_e": 1.54, "segregation_energy_eV": -0.34}}, {"form": "in place of Si, 1.9 Å from the plane (the tightest site)", "such_places_per_nm2": 2.74, "r²SCAN": {"site_without_the_guest": {"neighbours": "6 Si at a mean 2.69 Å and 5 Ti at a mean 2.66 Å", "Voronoi_volume_A3": 13.6}, "guest_to_neighbours_A": {"Si": [2.55, 2.59, 2.68, 2.73, 2.77, 2.97, 3.14], "Ti": [2.61, 2.63, 2.81, 2.81, 2.87]}, "guest_Voronoi_volume_A3": 14.5, "largest_move_of_the_host_A": 0.19, "guest_Bader_charge_e": 1.54, "segregation_energy_eV": -0.11}}], "lowest_form": {"segregation_energy_eV": {"r²SCAN": -0.7, "PBEsol": -0.74, "RPBE": -0.65}, "agreement": "The methods agree on the sign. In r²SCAN, PBEsol and RPBE the boundary binds the guest. They span 0.09 eV, or 12% of the largest."}, "cohesion": {"method": "The cell is parted at the weakest cut that was found for the clean boundary (others may be as weak) by 13 Å of vacuum, with a dipole correction, and relaxed. The change in the work of separation is the guest's energy on the faces less that in its lowest form at the boundary (Rice and Wang's measure), so a positive one strengthens it and a negative one embrittles it. This is ideal brittle parting, with no plasticity, and it matters only as far as the guest gathers there. r²SCAN relaxed 3 of the potential's forms on the faces.", "lab_check": "Too few measurements could be compared to pass or fail our changes to cohesion in conducting compounds. r²SCAN had the right sign for 0 of 2 guests that mechanical tests find to strengthen NiAl's boundaries, or for 2 of 2 with the guest left where the cut finds it. No other compound was checked.", "with_the_guest_in_its_lowest_form_on_or_just_under_either_face": {"form": "in place of Si, 0.4 Å beyond the outermost plane of a face that ends in Si and Ti", "r²SCAN": {"site_without_the_guest": {"neighbours": "4 Si at a mean 2.57 Å and 3 Ti at a mean 2.70 Å"}, "guest_off_that_site_A": 0.48, "guest_to_neighbours_A": {"Si": [2.68, 2.73, 2.83, 2.91, 3.06], "Ti": [2.97, 3.0, 3.02]}, "largest_move_of_the_host_A": 0.31, "guest_Bader_charge_e": 1.45, "change_in_work_function_eV": -0.25, "segregation_energy_eV": -1.72}, "change_in_work_of_separation_eV_per_guest": {"r²SCAN": -1.01, "PBEsol": -1.01, "RPBE": -0.91}, "at_this_coverage": {"r²SCAN": {"J_m2": -0.22, "percent_of_the_clean_work": -7.2}}, "agreement": "The methods agree on the sign. In r²SCAN, PBEsol and RPBE it lowers the work of separation of the boundary. They span 0.10 eV, or 10% of the largest."}, "with_the_guest_left_where_that_cut_finds_it": "the same form"}, "structure": {"about": "The lowest form at the boundary, relaxed in r²SCAN, in Å, from the guest outwards. The boundary is normal to z.", "cell": [[6.264, 7.484, 0.0], [-3.506, 7.484, 0.0], [0.0, 0.0, 27.433]], "atoms": "Mg 0.00 0.00 0.00; Si -2.50 -0.09 0.74; Si 2.53 -0.16 0.65; Si 0.33 -1.29 -2.27; Si 0.22 -1.29 2.37; Ti -0.81 1.27 -2.34; Ti 1.44 2.30 0.65; Ti 1.45 -2.42 0.04; Si -2.08 -0.94 -1.69; Ti -1.03 1.20 2.37; Si -1.06 2.67 0.02; Si 1.64 1.70 -1.83; Si -1.02 -2.73 0.79; Si 1.44 0.79 2.91; Si 2.77 -0.98 -1.74; Ti -0.97 -3.37 -1.67; Ti -2.25 -1.69 2.90; Si -3.20 1.75 -1.82; Ti -3.50 -2.31 0.07; Ti 1.60 0.11 -3.94; Ti 2.64 -1.72 2.91; Si 0.27 3.33 2.91; Ti 0.40 4.11 -1.69; Si 1.50 -3.72 -2.30; Si -3.46 0.80 3.01; Ti 3.89 1.18 2.30; Si -0.85 -0.29 -4.58; Si 1.33 -3.83 2.40; Si -0.99 -0.36 4.68; Si 0.34 4.73 0.80; Ti 4.10 1.26 -2.20; Si 0.44 2.62 -4.04; Si -2.11 -2.37 -3.94; Ti -3.28 0.11 -3.90; Si 2.71 3.66 2.41; Si -1.11 -4.16 2.91; Si 2.86 3.76 -2.24; Ti 0.00 -5.19 0.68; Si -2.45 -4.71 0.03; Ti 0.32 -2.75 -4.57; Si 2.78 -2.38 -3.96; Si 1.46 -0.69 5.18; Ti 0.18 -2.83 4.66; Si -2.02 2.24 -4.55; Ti 0.30 1.78 5.20; Si -2.15 2.18 4.65; Si 2.73 2.16 4.62; Si 2.87 2.25 -4.52; Si 4.05 -0.28 -4.54; Si 3.89 -0.36 4.68; Si -3.43 -0.69 5.18; Si 0.43 1.12 -6.23; Si -0.95 -4.88 -4.01; Si -2.26 -3.22 5.24; Si 1.60 -1.40 -6.29; Ti 1.56 4.65 4.66; Ti 1.71 4.73 -4.55; Si -0.88 4.26 5.24; Si 1.57 6.21 2.33; Si 1.69 6.27 -2.11; Si -0.84 -1.76 -6.79; Ti -2.01 0.72 -6.83; Si -0.98 -1.82 6.88; Si -3.28 -1.40 -6.27; Ti -0.74 3.60 -6.27; Ti -2.16 0.65 6.93; Ti 2.88 0.73 -6.81; Ti 2.73 0.66 6.93; Si -1.29 -7.37 0.08; Si 0.29 0.26 7.53; Ti -2.12 -3.89 -6.25; Si 1.70 3.20 -6.86; Si 1.56 3.13 6.96; Ti -1.09 -5.71 5.22; Ti 1.47 -2.22 7.50; Si -0.87 2.78 7.47; Si 0.32 -4.29 -6.87; Si 0.19 -4.36 6.97; Ti -3.42 -2.22 7.50; Ti 0.41 -0.41 -8.55; Si -4.60 0.26 7.53; Si -0.74 2.06 -8.58; Si 0.54 5.74 -6.78; Si 0.40 5.67 6.88; Si -0.94 -6.37 -6.21; Si -2.25 -4.70 7.47; Si 1.59 -2.89 -8.52; Si -2.03 -0.80 -9.11; Si 1.70 1.73 -9.06; Si 1.57 1.66 9.19; Si -2.12 -0.86 9.22; Si -3.29 -2.89 -8.51; Si 2.86 -0.80 -9.11; Ti -4.47 -0.41 -8.54; Si 2.76 -0.86 9.22; Ti -0.86 -3.28 -9.09; Si -3.18 1.73 -9.07; Si 0.33 -1.21 9.72; Ti -0.97 -3.34 9.19; Si -3.32 1.66 9.19; Ti -0.87 1.28 9.81; Ti 0.53 4.21 -9.08; Ti 0.41 4.14 9.19; Si -2.12 -5.42 -8.57; Si 1.47 -3.73 9.78; Ti 4.02 1.28 9.81; Si -0.77 0.57 -10.78; Si 2.85 3.75 9.78; Si 0.43 -1.96 -10.84; Ti -1.93 3.06 -10.84; Si 4.11 0.57 -10.78; Ti 1.67 0.18 -11.44; Ti 2.95 3.06 -10.84; Ti 1.53 0.11 11.56; Si 1.71 6.27 9.72; Si 0.50 2.63 -11.40; Si -2.01 -2.30 -11.34; Si -0.93 -0.36 11.83; Ti -3.21 0.18 -11.44; Si 0.42 2.57 11.62; Si 2.87 -2.30 -11.33; Si -2.14 -2.42 11.49; Ti -3.36 0.11 11.56; Si 2.75 -2.42 11.49; Si 1.80 5.52 -10.84; Ti 0.32 -2.74 12.03; Si -2.05 2.37 11.95; Si -0.88 -4.85 -11.40; Si 3.96 -0.36 11.83; Si 2.83 2.37 11.95; Si -0.96 -4.91 11.62; Ti 1.70 4.75 12.03; Ti -0.72 -0.93 -13.10; Si -1.88 1.46 -13.14; Si 0.36 -3.41 -12.94; Si 3.00 1.46 -13.14; Si 1.74 4.08 -12.94; Si 0.51 1.26 -13.61; Si 1.75 -1.45 -13.66; Si -3.13 -1.45 -13.66; Ti -0.69 3.65 -13.65; Ti -2.06 -3.83 -13.65; Ti 0.66 6.56 -13.10; Si -0.87 -6.22 -13.61"}, "run_times": ["relaxations with the learned potential PET-MAD, which propose the guest's sites, 3 runs (96 to 144 atoms): 92 to 346 s each on 16 vCPUs (AMD EPYC, Intel Xeon).", "r²SCAN relaxation, 16 runs (96 to 144 atoms): 70 to 1,616 s each on 8 vCPUs (AMD EPYC, AMD EPYC 9755, Intel Xeon).", "r²SCAN single point, with a search for lower electronic states, in the DFT code, 2 runs (96 atoms): 284 to 427 s each on 8 vCPUs (AMD EPYC).", "PBEsol stresses of the perfect crystal, for its lattice, in the DFT code (6 atoms): 76 s on 16 vCPUs (AMD EPYC).", "PBEsol single point, with a search for lower electronic states, in the DFT code, 2 runs (96 atoms): 180 to 220 s each on 8 vCPUs (AMD EPYC).", "RPBE stresses of the perfect crystal, for its lattice, in the DFT code (6 atoms): 59 s on 16 vCPUs (AMD EPYC).", "RPBE single point, with a search for lower electronic states, in the DFT code, 2 runs (96 atoms): 114 to 164 s each on 8 vCPUs (AMD EPYC, Intel Xeon).", "r²SCAN single point, with a search for lower electronic states, in the DFT code, 2 runs (144 atoms): 28 to 53 s each on one H200.", "r²SCAN single point, with a search for lower electronic states, in the DFT code, 8 runs (144 atoms): 310 to 1,144 s each on 16 vCPUs (AMD EPYC, AMD EPYC 9755, Intel Xeon).", "PBEsol single point, with a search for lower electronic states, in the DFT code, 2 runs (144 atoms): 257 to 315 s each on 16 vCPUs (Intel Xeon).", "PBEsol single point, with a search for lower electronic states, in the DFT code (144 atoms): 16 s on one H200.", "RPBE single point, with a search for lower electronic states, in the DFT code, 2 runs (144 atoms): 204 to 378 s each on 16 vCPUs (AMD EPYC, Intel Xeon).", "RPBE single point, with a search for lower electronic states, in the DFT code, 2 runs (144 atoms): 17 to 21 s each on one H200.", "PBEsol single point, with a search for lower electronic states, in the DFT code (144 atoms): 26 s on one H100."]}